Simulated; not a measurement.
{"formula": "Sr2MoO4", "space_group": "I4/mmm", "property": "magnetic ground state among collinear orders", "method": {"name": "r²SCAN", "program": "dft", "known_error": "On oxides and halides that come out as metals without a U in our tests, it told rightly whether a magnet has a net moment or is an antiferromagnet in 25 of 44, and gave moments to 32 of 38 that have no magnetic order."}, "notes": ["The moments are spins alone, and a site's is that within a sphere whose radius is about 0.4 of its atom's shortest bond. That holds only a third to three quarters of a 4d or 5d ion's spin.", "A label such as O1 counts that element's sites, in the structure's order.", "Without a U, r²SCAN can turn an insulating oxide or halide with moments into a metal.", "r²SCAN can give a metal moments that are too large, or that the real one lacks, and can choose the wrong order."], "caution": "Some of these results are doubtful; see the notes after them.", "structure": {"cell": {"a": 3.934, "c": 12.818}, "sites": [["Sr", "4e", 0, 0, 0.352], ["Mo", "2a", 0, 0, 0], ["O", "4c", 0, 0.5, 0], ["O", "4e", 0, 0, 0.1629]], "relaxed_in": "r²SCAN", "starting_structure": "a calculated one from the Materials Project"}, "values": {"magnetic_order": "antiferromagnetic", "kind_of_order_is_decided_in_this_method": true, "net_moment_μB_per_formula_unit": 0.0, "site_moments_μB": {"Mo": [0.85, -0.85], "O1": [0.03, -0.03, 0.0], "O2": [0.05, -0.05]}, "list_of_orders": [{"order": "the ground state's order (spins opposed in half of the Mo–Mo pairs at 3.95 Å and half at 6.96 Å)", "energy_meV_per_magnetic_atom": -49}, {"order": "spins opposed in none of the Mo–Mo pairs at 3.95 Å and all at 6.96 Å", "energy_meV_per_magnetic_atom": -3.7}, {"order": "parallel spins", "energy_meV_per_magnetic_atom": 0}, {"order": "spins opposed in all of the Mo–Mo pairs at 3.95 Å and half at 6.96 Å (0.7 μB on Mo)", "energy_meV_per_magnetic_atom": 88}]}, "measured": ["Measurements find no magnetic order, down to 2 K, by SQUID magnetometry, on a polycrystal (Ikeda et al., arXiv:cond-mat/0009470, 2000)."], "ground_state": {"method": "r²SCAN", "program": "dft", "energy_above_hull_meV_per_atom": 0}, "notes_on_the_results": {"notes": ["By their coarse meshes of k-points, the list's energies can be several meV off.", "Spins are opposed in half of the Mo–Mo pairs at 3.93 Å and in all at 5.56 Å. The spins form alternating (101) layers, 3.8 Å apart. The pairs that O bridges at over 140° are Mo–O–Mo at 3.93 Å (180°), half opposed.", "This is the lowest state found from five collinear starts. The list's distances and energies, per Mo, are from rougher runs with fewer k-points, on the structure relaxed from parallel spins. With the two compared states relaxed and with the full k-points, this state lies 72 meV per Mo below parallel spins. The list leaves out the state without moments, which lies at +157.", "In its magnetic order, a distortion strains the crystal by up to 1.1%, which is averaged out in the structure that is given. Before that averaging, Mo has 6 O (2 at 1.95, 2 at 1.99 and 2 at 2.09 Å)."]}}